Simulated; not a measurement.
{"formula": "CaAs2O6", "space_group": "P6_3/mcm", "property": "band gap under pressure", "method": {"name": "r²SCAN, from cells of slightly less and more volume with the shape and atoms relaxed, at 0 K", "program": "dft", "known_error": "In our tests of r²SCAN on nine mostly stiff crystals without moments, the gap's dE/d ln V was on average 1.0 eV from the measured one and its dE/dP 7 meV per GPa, though a soft crystal's error per GPa can be many times that."}, "notes": ["The remaining notes are on the crystal's structure and ground state.", "The gap in r²SCAN is typically 20 to 30% too narrow, by our tests."], "values": {"gap_slope_with_pressure_meV_per_GPa": 54.8, "gap_slope_with_log_volume_eV": -6.81, "least_direct_gap_slope_with_log_volume_eV": -7.81, "hydrostatic_bulk_modulus_GPa": 124}, "structure": {"cell": {"a": 4.831, "c": 10.293}, "sites": [["Ca", "2a", 0, 0, 0.25], ["As", "4d", "1/3", "2/3", 0], ["O", "12k", 0.3762, 0, 0.1]], "relaxed_in": "r²SCAN", "starting_structure": "a guess, made by putting other elements into another crystal's structure, and relaxing or resizing it with learned potentials"}, "ground_state": {"method": "r²SCAN", "program": "dft", "energy_above_hull_meV_per_atom": 6, "band_gap_eV": 4.43, "magnetic_order": "none"}, "notes_on_the_results": {"notes": ["With 2% less and more volume (steps of 0.02 in ln V), and the shape and atoms relaxed, the pressure changes by +2.61 and −2.36 GPa, which is a bulk modulus of 124 GPa. Each 1% of volume changes a by 0.21% and c by 0.58%.", "The r²SCAN gap changes by +137 meV when squeezed and by −135 meV when stretched, so dE/d ln V is −6.81 eV and dE/dP is 54.8 meV per GPa.", "The least direct gap changes by +158 meV when squeezed and by −154 meV when stretched, so its dE/d ln V is −7.81 eV and its dE/dP is 62.8 meV per GPa.", "The remaining notes are on the crystal's structure and ground state.", "The crystal lies 6 meV per atom above another structure of this formula, one from the Materials Project in space group P-31m."]}, "run_times": {"this_property": ["r²SCAN relaxation in a fixed cell, 5 runs (18 atoms, 256 k-points): from 7 s (1 step) to 12 s (3 steps) on 16 vCPUs (AMD EPYC), summing to 45 s.", "r²SCAN single point with band energies, 3 runs (18 atoms, 75 k-points, bands at 28 k-points): 13 to 14 s each on 4 vCPUs (AMD EPYC), summing to 40 s.", "Together these used 15 vCPU-minutes."]}}